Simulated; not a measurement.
{"formula": "Zn2Te3O8", "space_group": "C2/c", "property": "relaxed structure and ground state", "method": {"name": "revPBE+D3", "program": "dft", "in_general": "The crystal is relaxed with density functional theory in a plane-wave PAW code, using revPBE+D3, with spin. That is revPBE, a GGA functional, with the D3(BJ) correction for dispersion forces. DFT starts from a learned potential's guess (PET-MAD or PET-OMat) where that lies near the starting structure, and from the starting structure too where the guess goes far. A few collinear magnetic orders are tried wherever a moment survives, and the relaxation keeps the starting symmetry unless such an order lowers it. All this is at 0 K, for perfectly ordered crystals, without zero-point energy, spin–orbit coupling or a Hubbard U."}, "values": {"volume_Å3_per_atom": 14.73, "density_g_per_cm3": 5.56, "formation_energy_eV_per_atom": -1.088, "band_gap_eV": 3.28, "least_direct_gap_eV": 3.3, "magnetic_order": "none"}, "structure": {"cell": {"a": 12.604, "b": 5.221, "c": 11.804, "beta": 99.65}, "sites": [["Zn", "8f", 0.2289, 0.2119, 0.3441], ["Te", "4e", 0, 0.8483, 0.25], ["Te", "8f", 0.1342, 0.1996, 0.0514], ["O", "8f", 0.0817, 0.0764, 0.3568], ["O", "8f", 0.1118, 0.1203, 0.6363], ["O", "8f", 0.1921, 0.3823, 0.1882], ["O", "8f", 0.2326, 0.5187, 0.4622]], "relaxed_in": "revPBE+D3", "starting_structure": "a measured one from the Crystallography Open Database", "before_relaxation": {"space_group": "C2/c", "cell": {"a": 12.71, "b": 5.21, "c": 11.82, "beta": 100}, "sites": [["Zn", "8f", 0.228, 0.2112, 0.3455], ["Te", "4e", 0, 0.8615, 0.25], ["Te", "8f", 0.1368, 0.196, 0.0544], ["O", "8f", 0.0788, 0.072, 0.356], ["O", "8f", 0.112, 0.12, 0.638], ["O", "8f", 0.197, 0.376, 0.1883], ["O", "8f", 0.239, 0.5, 0.465]]}}, "measured": ["Measured at an unlisted temperature: a = 12.710 Å, b = 5.210 Å, c = 11.820 Å and β = 100.00° (Naturwissenschaften 53, 273, 1966; COD 1528555). The relaxed volume is 0.7% smaller. In the measured cell, the relaxed fractional coordinates put every atom within 0.13 Å of its measured place."], "notes_on_the_results": {"notes": ["Relaxed Zn₂Te₃O₈: space group C2/c, 26 atoms in the primitive cell, 14.73 Å³ per atom, 5.56 g/cm³", "Neighbours: Zn has 6 O (5 at 2.01 to 2.17 and 1 at 2.56 Å) [ZnO₆ octahedron, uneven bonds, angles 73 to 104°]. Te1 has 4 O (2 at 1.91 and 2 at 2.11 Å). Te2 has 4 O (3 at 1.91 to 1.99 and 1 at 2.29 Å). O1 has 1 Te at 1.91 Å and 1 Zn at 2.01 Å (Te–O–Zn 125°). O2 has 2 Te at 1.99 and 2.11 Å and 1 Zn at 2.17 Å. O3 has 1 Te at 1.91 Å and 2 Zn at 2.03 and 2.06 Å. O4 has 2 Te at 1.96 and 2.29 Å and 2 Zn at 2.12 and 2.56 Å. The shortest Zn–Zn distance is 3.53 Å.", "Formation energy: −1.088 eV per atom, from hcp Zn (space group P6_3/mmc), trigonal Te (space group P3_121) and O₂ molecules.", "Magnetism: no moments survive from a start with parallel spins.", "Band gap (revPBE+D3): 3.28 eV, indirect, from a point near k = (1, 0.2, 0) to a point near k = (0.66, 0.38, −0.35). The least direct gap is 3.30 eV, at a point near k = (0.71, 0.35, −0.3). Here k is in the reciprocal axes of the conventional cell."]}, "run_times": {"this_calculation": ["revPBE+D3 single point (26 atoms, 24 k-points, spin-polarised): 13 s on 4 vCPUs (AMD EPYC).", "revPBE+D3 single point (26 atoms, 98 k-points): 8 s on 16 vCPUs (Intel Xeon).", "revPBE+D3 relaxation (26 atoms, 24 k-points, 9 steps): 11 s on 16 vCPUs (AMD EPYC).", "revPBE+D3 single point with band energies, 2 runs (26 atoms, 24 k-points): 6 s (bands at 36 k-points) and 10 s (bands at 64 k-points) on 16 vCPUs.", "revPBE+D3 single point with band energies (26 atoms, 24 k-points, bands at 30 k-points): 36 s on 4 vCPUs (Intel Xeon).", "s-dftd3, D3 dispersion energies at several volumes (26 atoms): 1 s on 4 vCPUs (Intel Xeon).", "Together these used 13 vCPU-minutes."]}}